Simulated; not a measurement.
{"formula": "Tl6SI4", "space_group": "P4/mnc", "property": "relaxed structure and ground state", "method": {"name": "PBE0", "program": "dft", "in_general": "The crystal is relaxed with density functional theory in a plane-wave PAW code, using PBE0, a hybrid functional with a quarter of exact exchange, with spin. DFT starts from a learned potential's guess (PET-MAD or PET-OMat) where that lies near the starting structure, and from the starting structure too where the guess goes far. A few collinear magnetic orders are tried wherever a moment survives, and the relaxation keeps the starting symmetry unless such an order lowers it. All this is at 0 K, for perfectly ordered crystals, without zero-point energy, spin–orbit coupling, a Hubbard U or long-range dispersion forces. Here r²SCAN relaxes each crystal first and searches its magnetic orders. PBE0 then relaxes it again on a coarser k-mesh, and its energy is corrected to the usual mesh by the change that r²SCAN shows between the two. In HSE06, where we tested it, that leaves an error of about 2 meV per atom in an insulator, and up to 20 in a metal. Where both functionals give a crystal no moments and a gap of over 0.15 eV, and r²SCAN shows that the coarser mesh displaces its structure, that is corrected in the same way.", "caveats": ["PBE0 is meant for wide gaps. In our tests, those that it put under 5 eV were 0.5 eV too wide on average, though ZnO's and AgCl's were a little too narrow.", "Spin–orbit coupling, which is left out, may narrow this gap. In our tests on 202 insulators with thallium, pooled over methods from PBE and r²SCAN to hybrids and G₀W₀, it took 0.15 eV off the gap in the median, and up to 1.0."]}, "values": {"volume_Å3_per_atom": 40.44, "density_g_per_cm3": 6.59, "formation_energy_eV_per_atom": -0.671, "band_gap_eV": 2.97, "least_direct_gap_eV": 2.97, "magnetic_order": "none"}, "structure": {"cell": {"a": 9.46, "c": 9.942}, "sites": [["Tl", "4e", 0, 0, 0.2919], ["Tl", "8h", 0.0933, 0.3017, 0], ["S", "2a", 0, 0, 0], ["I", "8g", 0.1725, 0.6725, 0.25]], "relaxed_in": "PBE0", "starting_structure": "a measured one from the Crystallography Open Database", "before_relaxation": {"space_group": "P4/mnc", "cell": {"a": 9.176, "c": 9.588}, "sites": [["Tl", "4e", 0, 0, 0.2984], ["Tl", "8h", 0.1076, 0.3101, 0], ["S", "2a", 0, 0, 0], ["I", "8g", 0.1623, 0.6623, 0.25]]}}, "measured": ["Measured at an unlisted temperature: a = 9.176 Å and c = 9.588 Å (Nguyen et al., Chemistry of Materials, 2013; COD 4001792). The relaxed volume is 10.2% larger. In the measured cell, the relaxed fractional coordinates put every atom within 0.16 Å of its measured place."], "notes_on_the_results": {"notes": ["Relaxed Tl₆SI₄: space group P4/mnc, 22 atoms in the primitive cell, 40.44 Å³ per atom, 6.59 g/cm³", "Neighbours: Tl1 has 1 S at 2.90 Å and 4 I at 3.53 Å. Tl2 has 1 S at 2.99 Å and 4 I (2 at 3.54 and 2 at 3.55 Å). S has 6 Tl (2 at 2.90 and 4 at 2.99 Å). I has 6 Tl (2 at 3.53, 2 at 3.54 and 2 at 3.55 Å).", "Formation energy: −0.671 eV per atom, from hcp Tl (space group P6_3/mmc), orthorhombic S₈ (space group Fddd) and solid I₂ (space group Cmce).", "Magnetism: no moments.", "r²SCAN had relaxed the crystal to 38.80 Å³ per atom.", "Band gap (PBE0): 2.97 eV, direct, at Γ. Spin–orbit coupling, which is left out, may narrow this gap. In our tests on 202 insulators with thallium, pooled over methods from PBE and r²SCAN to hybrids and G₀W₀, it took 0.15 eV off the gap in the median, and up to 1.0. On this structure r²SCAN's gap is 2.08 eV, and direct. PBE0 is meant for wide gaps. In our tests, those that it put under 5 eV were 0.5 eV too wide on average, though ZnO's and AgCl's were a little too narrow."]}, "run_times": {"this_calculation": ["r²SCAN single point, 3 runs (22 atoms): from 9 s (8 k-points) to 27 s (3×3×3 k-mesh, spin-polarised) on 4 vCPUs (AMD EPYC), summing to 55 s.", "r²SCAN relaxation, 2 runs (22 atoms): 20 s (54 k-points, 2 steps) and 21 s (3×3×3 k-mesh, 5 steps) on 16 vCPUs (Intel Xeon).", "PBE0 relaxation (22 atoms, 8 k-points, 5 steps): 71 s on 32 vCPUs (AMD EPYC).", "r²SCAN single point with band energies (22 atoms, 3×3×3 k-mesh, bands at 30 k-points): 13 s on 16 vCPUs (AMD EPYC).", "r²SCAN single point with band energies (22 atoms, 3×3×3 k-mesh, bands at 3 k-points): 11 s on 4 vCPUs (AMD EPYC).", "PBE0 single point with band energies (22 atoms, 3×3×3 k-mesh, bands at 1 k-point): 51 s on 32 vCPUs (AMD EPYC).", "Together these used 84 vCPU-minutes."]}}